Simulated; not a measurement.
{"formula": "C10H12ClNO", "space_group": "P-1", "property": "band gap under pressure", "method": {"name": "r²SCAN+rVV10, from cells of slightly less and more volume with the shape and atoms relaxed, at 0 K", "program": "dft", "known_error": "In our tests of r²SCAN on nine mostly stiff crystals without moments, the gap's dE/d ln V was on average 1.0 eV from the measured one and its dE/dP 7 meV per GPa, though a soft crystal's error per GPa can be many times that."}, "notes": ["The remaining notes are on the crystal's structure and ground state.", "In a crystal of molecules, the gap in r²SCAN+rVV10 was typically 35 to 45% narrower than by G₀W₀ in our tests."], "caution": "Some of these results are doubtful; see the notes after them.", "structure": {"cell": {"a": 4.671, "b": 9.923, "c": 10.802, "alpha": 68.63, "beta": 87.86, "gamma": 80.13}, "sites": [["C", "2i", 0.0044, 0.0883, 0.1316], ["C", "2i", 0.0367, 0.6721, 0.5336], ["C", "2i", 0.0372, 0.9061, 0.3514], ["C", "2i", 0.142, 0.9541, 0.2222], ["C", "2i", 0.1997, 1.0107, 0.6132], ["C", "2i", 0.2317, 0.5453, 0.6367], ["C", "2i", 0.2324, 0.8264, 0.8346], ["C", "2i", 0.3342, 0.8788, 0.7056], ["C", "2i", 0.3719, 0.6805, 0.9317], ["C", "2i", 0.3923, 0.8633, 0.1831], ["H", "2i", 0.0847, 0.1268, 0.031], ["H", "2i", 0.2377, 0.597, 0.9424], ["H", "2i", 0.2735, 0.0495, 0.5122], ["H", "2i", 0.3272, 0.466, 0.5921], ["H", "2i", 0.3999, 0.7579, 0.4599], ["H", "2i", 0.3653, 0.7482, 0.2184], ["H", "2i", 0.4054, 0.5817, 0.6739], ["H", "2i", 0.4103, 0.9023, 0.0753], ["H", "2i", 0.4017, 0.1331, 0.7742], ["H", "2i", 0.5843, 0.6443, 0.8981], ["H", "2i", 0.5203, 0.8149, 0.6777], ["H", "2i", 0.5984, 0.3167, -0.0304], ["O", "2i", 0.2277, 0.3237, 0.4718], ["N", "2i", 0.1789, 0.7738, 0.4488], ["Cl", "2i", 0.028, 0.4509, 0.7742]], "relaxed_in": "r²SCAN+rVV10", "starting_structure": "a measured one from the Crystallography Open Database"}, "values": {"gap_slope_with_pressure_meV_per_GPa": null, "gap_slope_with_log_volume_eV": null, "least_direct_gap_slope_with_log_volume_eV": null, "hydrostatic_bulk_modulus_GPa": null}, "ground_state": {"method": "r²SCAN+rVV10", "program": "dft", "energy_above_hull_meV_per_atom": 180, "band_gap_eV": 3.61, "magnetic_order": "none"}, "notes_on_the_results": {"notes": ["Under pressure the cell's shape doesn't follow smoothly, so the numbers that follow may be far off, and don't count as results. With 2% less and more volume (steps of 0.02 in ln V), and the shape and atoms relaxed, the pressure changes by +0.23 and −0.18 GPa, which is a bulk modulus of 10.2 GPa. Each 1% of volume changes a by 0.23%, b by 0.53% and c by 0.35%, and the angles too. The r²SCAN+rVV10 gap changes by −31 meV when squeezed and by +35 meV when stretched, so dE/d ln V is 1.65 eV and dE/dP is −161.8 meV per GPa. The least direct gap changes by −27 meV when squeezed and by +33 meV when stretched, so its dE/d ln V is 1.48 eV and its dE/dP is −145.1 meV per GPa.", "Its elastic constants didn't settle whether the structure is mechanically stable, and these results are for it with its symmetry kept.", "The remaining notes are on the crystal's structure and ground state.", "Its volume ends 10% smaller than in the measured structure from which it began. The calculation leaves out thermal and zero-point expansion."]}, "run_times": {"this_property": ["r²SCAN+rVV10 relaxation in a fixed cell, 11 runs (50 atoms, 96 k-points): from 35 s (1 step) to 3.5 min (12 steps) on 16 vCPUs, summing to 21 min.", "r²SCAN+rVV10 single point with band energies, 3 runs (50 atoms, 24 k-points, bands at 47 k-points): 19 to 35 s each on 16 vCPUs (Intel Xeon), summing to 73 s.", "Together these used 5.9 vCPU-hours."]}}